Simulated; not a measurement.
{"formula": "Nb1.875Fe0.125O5", "space_group": "C2/c", "property": "random alloy", "of": {"alloy": "(Nb1-xFex)2O5", "x": 0.062}, "method": {"name": "r²SCAN on a special quasirandom cell of 56 atoms, at 0 K and without the entropy of mixing; the gap is HSE06's without spin–orbit coupling, from that cell's highest filled level to its lowest empty one", "program": "The DFT code, and icet 4.0 for the arrangement", "known_error": "In our tests on 44 magnetic insulators of 3d metals, HSE06 missed the measured gap, mostly an edge of absorption, by 0.7 eV on average, and was usually too wide."}, "notes": ["The gap is that of one small arrangement, whose outermost levels may lie on a few atoms, so it can differ in a larger cell.", "In our tests two codes' mixing energies differed by up to 1.3 meV per atom, which here would be 0.08 eV in the interaction parameter.", "Without a U, r²SCAN's gap in a compound with moments on an open d shell can be several times too narrow, or missing.", "HSE06 can hold up the moments of an open d shell, and open a false gap in a compound that is really a metal, or make a real gap far too wide.", "r²SCAN can choose the wrong magnetic order for an end member, or give one to a crystal that really has none.", "The cell holds a single Fe atom, so it shows an isolated impurity and no clusters.", "The formation energy is relative to bcc Nb, ferromagnetic bcc Fe and O₂ molecules.", "Our list of phases has no other structure of this formula, so none was compared."], "structure": {"cell": {"a": 12.732, "b": 4.871, "c": 5.54, "beta": 104.54}, "sites": [[{"Nb": 0.938, "Fe": 0.062}, "8f", 0.1404, 0.2424, 0.253], ["O", "4e", 0, 0.1049, 0.25], ["O", "8f", 0.1096, 0.444, 0.9734], ["O", "8f", 0.2052, 0.0711, 0.6278]], "relaxed_in": "r²SCAN", "starting_structure": "one between the relaxed Nb2O5 and Fe2O5, both begun in the structure of Nb2O5, which is a measured one from the Crystallography Open Database"}, "values": {"band_gap_eV": 2.39, "mixing_energy_meV_per_atom": 12.6, "interaction_parameter_eV_per_shared_site": 0.755, "formation_energy_eV_per_atom": -2.759, "net_spin_moment_μB_per_atom": 0.05, "mean_sizes_of_spin_moments_in_atomic_spheres_μB": {"Fe": 1.95}, "density_g_per_cm3": 5.22, "volume_Å3_per_atom": 11.88, "volume_above_vegards_law_percent": 0.1}, "ground_state": {"method": "r²SCAN", "program": "dft", "energy_above_hull_meV_per_atom": 25}, "notes_on_the_results": {"notes": ["By a learned potential, Fe2O5 would distort in this structure and gain 127 meV per atom. Its energy and volume leave that out, while the alloy's cell was free to distort, so the mixing energy may be too low, and the departure from Vegard's law may be the distortion's.", "Among measured and predicted phases the hull is of Nb2O5 (C2/c), FeNbO4 (C2/m) and solid O2 (C2/m), and lies 12 meV per atom below the end members in this structure, from which the mixing energy is taken.", "The cell's spins were started in the antiferromagnetic order that was found for Fe2O5. No other start was tried, so a lower state may exist, and a real alloy's spins may be disordered. The mixing energy is taken from each end member's own lowest state, which for Nb2O5 has no moments.", "One atom has most of the cell's spin, so the net moment is an isolated impurity's, and tells of no order.", "The structure is the supercell's average, in Nb2O5's symmetry, and the atoms lie up to 0.18 Å from its sites. A learned potential took the relaxation's first steps, and DFT finished it.", "The FeNbO₄ on the hull lies 3 meV per atom below a measured form, which is in space group P2/c (COD 2002235)."]}, "run_times": {"this_property": ["r²SCAN single point, 13 runs (14 atoms): from 6 s (72 k-points, light settings) to 76 s (72 k-points, spin-polarised, light settings) on 4 vCPUs, summing to 7.6 min.", "r²SCAN single point, 30 runs (spin-polarised): from 14 s (14 atoms, 72 k-points, light settings) to 8.5 min (56 atoms, 64 k-points) on 16 vCPUs, summing to 32 min.", "r²SCAN relaxation, 11 runs: from 13 s (14 atoms, 60 k-points, 8 steps) to 7.5 min (56 atoms, 36 k-points, spin-polarised, 4 steps) on 16 vCPUs, summing to 29 min.", "r²SCAN single point with band energies, 5 runs: from 12 s (14 atoms, 60 k-points, bands at 135 k-points) to 17 min (56 atoms, 64 k-points, bands at 94 k-points, spin-polarised) on 16 vCPUs, summing to 34 min.", "r²SCAN single point with band energies, 2 runs (14 atoms, 60 k-points): 7 s (bands at 27 k-points) and 8 s (bands at 42 k-points) on 4 vCPUs (AMD EPYC).", "The learned potential PET-OMat, first guess at the structure, which DFT may not use (14 atoms): 13 s on 4 vCPUs (AMD EPYC).", "The learned potential PET-OMat, relaxations of the shaken end members, with the choice of their supercell (56 atoms): 2.2 min on 4 vCPUs (AMD EPYC).", "icet and the learned potential PET-OMat, search for a special quasirandom structure, and its relaxation to start DFT from (56 atoms): 84 s on 4 vCPUs (AMD EPYC).", "r²SCAN relaxation, unconverged, 2 runs (56 atoms, 36 k-points, spin-polarised, 6 steps): 15 to 17 min each on 16 vCPUs (AMD EPYC).", "HSE06 single point with band energies (56 atoms, 12 k-points, bands at 2 k-points, spin-polarised): 12 min on 32 vCPUs (Intel Xeon).", "Together these used 41 vCPU-hours.", "Its runs, timed or not, include those on its pure end members."]}}